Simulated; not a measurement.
{"fragment": "CH4", "formula": "CH4", "face": "Al₃Sc(111)", "about": "Part of a network of reactions for the thermal atomic layer deposition of Al3Sc on itself. The slab was cut from the crystal at rev-vdW-DF2's lattice (a = 4.094 Å), and is 7.3 Å thick, with its lowest 50% of atoms held and Al and Sc outermost. In rev-vdW-DF2 it had the lowest surface energy of 9 endings of 5 low-index faces that aren't polar, each in its smallest cell, at chemical potentials midway between those of the film's equilibria with its two neighbouring solids. In rev-vdW-DF2's tests of this slab with Cl, CO and an adatom, a finer k-mesh than the energies' moved an energy of adsorption by up to 0.03 eV (2.3%), a wider cell (where the site was the same) by 0.04 eV (2.8%), and more held layers by 0.11 eV (7.6%), where the percentages are of those energies' mean size.", "method": "Plane-wave PAW DFT. rev-vdW-DF2 made the structures and vibrations, from starts that learned potentials proposed, and r²SCAN+rVV10, optB88-vdW and RPBE are single points on those structures. optB88-vdW is close kin to rev-vdW-DF2, so their agreement shows little, and RPBE has no dispersion, so it binds large fragments too weakly. A star marks what is adsorbed. Each fragment is alone in its cell on a clean face, where a film that grows is crowded and rough. Energies are electronic, with no zero-point energy unless they say so. The slab is Al48Sc16, with its lowest 32 atoms held, in a cell of 1.16 nm² by 25 Å, with a dipole correction. Its k-mesh is 2×2 shifted for structures and 3×3 shifted for energies, which are extrapolated from a Gaussian smearing of 0.2 eV. Each energy had a search for lower electronic states. rev-vdW-DF2's also tested for a magnet, and the other methods have spin only where it found one. Free molecules and solids were relaxed in rev-vdW-DF2 too, in cells and meshes of their own, and each method has one cutoff for them and the slab. Atoms count as bonded within 1.22 times the sum of their covalent radii plus 0.1 Å, and hollows of different stacking aren't told apart. Wavenumbers are with the slab held still, so by the reduced mass the stretch of a bond to one of its atoms is too low, by up to about half where that atom is much the lighter.", "search": "The learned potential PET-MAD relaxed 32 starts, which were made by docking it at random sites. It then tried 16 changes to the lowest. Another learned potential relaxed 96 more starts. DFT relaxed 4 of the proposed structures.", "known_errors": ["Against 9 binding energies of H, O and small molecules on Ru, Rh and Ir, derived from measurements, the mean absolute error was 0.33 eV (29% of the mean size) in rev-vdW-DF2, 0.49 (43%) in r²SCAN+rVV10, 0.33 (29%) in optB88-vdW and 0.29 (25%) in RPBE. In rev-vdW-DF2, all of them were too strong. RPBE's error is mostly that of NH₃ and two alkanes, which it binds too weakly or not at all. In rev-vdW-DF2, 7 differences between them of over 0.2 eV (0.61 on average) were 25% off, and 100% had the right sign. So rev-vdW-DF2 missed our pass mark (0.2 eV and 25%, with differences under 50% off and 85% right in sign). Trends between faces are barely tested. No measured case had a halogen, a precursor or a large ligand, or was on Mo or a compound.", "A random 75 early fragments were searched again, about three times as hard and from another seed. In rev-vdW-DF2 that found a state over 0.1 eV lower (3% of a mean formation energy) in 6 of them, by at most 0.8 eV. The larger ones among them had had about 50 to 65 starts on PET-MAD, where later ones have 112."], "adsorption_energy_eV": {"reaction": "CH4(g) → CH4*", "rev-vdW-DF2": -0.19, "r²SCAN+rVV10": -0.2, "optB88-vdW": -0.21, "RPBE": 0.1, "range": "0.31 eV, 177% of their mean size (0.02 eV without RPBE)", "signs": "differ, but only by RPBE's"}, "desorption": {"about": "Whole, by detailed balance with an ideal gas, assuming that every collision sticks with no barrier, on 15 sites a nm². It may react sooner. The adsorbate's atoms vibrate harmonically on a rigid slab, with imaginary modes and those under 50 cm⁻¹ raised to that, which understates the entropy of what is loosely bound.", "°C": [200, 300, 400], "rev-vdW-DF2_zero_point_change_on_adsorbing_eV": 0.02, "free_energy_of_adsorption_at_10_Pa_eV": {"rev-vdW-DF2": [0.68, 0.84, 1.01], "r²SCAN+rVV10": [0.66, 0.83, 0.99], "optB88-vdW": [0.65, 0.82, 0.98]}, "log10_rate_constant_per_s": {"rev-vdW-DF2": [11.5, 11.7, 11.8], "r²SCAN+rVV10": [11.3, 11.5, 11.6], "optB88-vdW": [11.2, 11.5, 11.6], "range": [0.3, 0.2, 0.2]}, "unbound_at_this_structure_or_too_weakly_bound_for_a_rate_in": ["RPBE"]}, "in_rev-vdW-DF2": {"bonded": "no bond to the slab", "bonds_to_the_slab_Å": "none, and the nearest contact is 2.65 Å", "own_bonds_Å": {"C1–H2": 1.1, "C1–H3": 1.1, "C1–H4": 1.1, "C1–H5": 1.1}, "bader_charge_e": -0.06, "bader_charges_e": {"C1": -0.04, "H2": 0.02, "H3": -0.03, "H4": -0.03, "H5": 0.02}, "work_function_eV": {"clean": 4.43, "with_it": 4.22}, "largest_move_of_a_slab_atom_Å": 0.07, "wavenumbers_cm-1": "49 56 74 95 156 172 1230 1296 1301 1477 1510 2883 2961 3022 3066", "structure_Å": "C1 0.00 0.00 3.00; H2 0.49 0.76 3.61; H3 0.77 -0.51 2.38; H4 -0.76 0.50 2.37; H5 -0.50 -0.75 3.62"}, "run_times": ["a search for a fragment's poses with the learned potential PET-MAD (69 atoms): 128 s on 16 vCPUs (AMD EPYC).", "relaxations with a learned potential, and not DFT (69 atoms): 6 s on one shared H100.", "rev-vdW-DF2 relaxation of a slab, 5 runs (64 to 69 atoms): 17 to 134 s each on 16 vCPUs (AMD EPYC).", "rev-vdW-DF2 single point on a slab, with a search for lower electronic states, 3 runs (64 to 69 atoms): 14 to 199 s each on 16 vCPUs (AMD EPYC).", "r²SCAN+rVV10 single point on a slab, with a search for lower electronic states, 2 runs (64 to 69 atoms): 59 to 105 s each on 16 vCPUs (AMD EPYC).", "optB88-vdW single point on a slab, with a search for lower electronic states, 2 runs (64 to 69 atoms): 23 to 37 s each on 16 vCPUs (AMD EPYC).", "RPBE single point on a slab, with a search for lower electronic states, 2 runs (64 to 69 atoms): 12 to 32 s each on 16 vCPUs (AMD EPYC).", "rev-vdW-DF2 force constants of an adsorbate by finite differences in the DFT code (69 atoms): 359 s on 16 vCPUs (AMD EPYC)."]}